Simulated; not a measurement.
{"fragment": "SiCl(CH3)2", "formula": "SiC2H6Cl", "face": "Mo(110)", "about": "Part of a network of reactions for the thermal atomic layer deposition of Mo on itself. The slab was cut from the crystal at rev-vdW-DF2's lattice (a = 3.149 Å), and is 6.7 Å thick, with its lowest 50% of atoms held. In rev-vdW-DF2's tests of this slab with Cl, CO and an adatom, a finer k-mesh than the energies' moved an energy of adsorption by up to 0.03 eV (1.5%), a wider cell (where the site was the same) by 0.02 eV (0.8%), and more held layers by 0.02 eV (0.9%), where the percentages are of those energies' mean size. ", "method": "Plane-wave PAW DFT. rev-vdW-DF2 made the structures and vibrations, from starts that learned potentials proposed, and r²SCAN+rVV10, optB88-vdW and RPBE are single points on those structures. optB88-vdW is close kin to rev-vdW-DF2, so their agreement shows little, and RPBE has no dispersion, so it binds large fragments too weakly. A star marks what is adsorbed. Each fragment is alone in its cell on a clean face, where a film that grows is crowded and rough. Energies are electronic, with no zero-point energy unless they say so. The slab is Mo64, with its lowest 32 atoms held, in a cell of 1.12 nm² by 25 Å, with a dipole correction. Its k-mesh is 2×2 shifted for structures and 3×3 for energies, which are extrapolated from a Gaussian smearing of 0.2 eV. Each energy had a search for lower electronic states. rev-vdW-DF2's also tested for a magnet, and the other methods have spin only where it found one. Free molecules and solids were relaxed in rev-vdW-DF2 too, in cells and meshes of their own, and each method has one cutoff for them and the slab. Atoms count as bonded within 1.22 times the sum of their covalent radii plus 0.1 Å, and hollows of different stacking aren't told apart. Wavenumbers are with the slab held still, so by the reduced mass the stretch of a bond to one of its atoms is too low, by up to about half where that atom is much the lighter.", "search": "The learned potential PET-MAD relaxed 112 starts, which were made by docking it at random sites. It then tried 64 changes to the lowest. Another learned potential relaxed 144 more starts. DFT relaxed 6 of the proposed structures.", "known_errors": ["Against 9 binding energies of H, O and small molecules on Ru, Rh and Ir, derived from measurements, the mean absolute error was 0.33 eV (29% of the mean size) in rev-vdW-DF2, 0.49 (43%) in r²SCAN+rVV10, 0.33 (29%) in optB88-vdW and 0.29 (25%) in RPBE. In rev-vdW-DF2, all of them were too strong. RPBE's error is mostly that of NH₃ and two alkanes, which it binds too weakly or not at all. In rev-vdW-DF2, 7 differences between them of over 0.2 eV (0.61 on average) were 25% off, and 100% had the right sign. So rev-vdW-DF2 missed our pass mark (0.2 eV and 25%, with differences under 50% off and 85% right in sign). Trends between faces are barely tested. No measured case had a halogen, a precursor or a large ligand, or was on Mo or a compound.", "A random 75 early fragments were searched again, about three times as hard and from another seed. In rev-vdW-DF2 that found a state over 0.1 eV lower (3% of a mean formation energy) in 6 of them, by at most 0.8 eV. The larger ones among them had had about 50 to 65 starts on PET-MAD, where later ones have 112."], "first_starts_that_became_something_else_on_PET-MAD": {"Si(CH3)2* + Cl*": 93}, "run_times": ["a search for a fragment's poses with the learned potential PET-MAD (74 atoms): 684 s on 16 vCPUs (Intel Xeon).", "relaxations with a learned potential, and not DFT (74 atoms): 23 s on one shared H100.", "rev-vdW-DF2 relaxation of a slab, 7 runs (64 to 74 atoms): 29 to 1,303 s each on 16 vCPUs (AMD EPYC, Intel Xeon).", "rev-vdW-DF2 single point on a slab, with a search for lower electronic states, 2 runs (64 atoms): 20 to 281 s each on 16 vCPUs (AMD EPYC).", "r²SCAN+rVV10 single point on a slab, with a search for lower electronic states (64 atoms): 166 s on 16 vCPUs (AMD EPYC).", "optB88-vdW single point on a slab, with a search for lower electronic states (64 atoms): 41 s on 16 vCPUs (AMD EPYC).", "RPBE single point on a slab, with a search for lower electronic states (64 atoms): 45 s on 16 vCPUs (AMD EPYC)."]}